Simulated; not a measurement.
{"formula": "C6H9N5Pd", "space_group": "P-1", "property": "electric field gradients and quadrupole couplings", "method": {"name": "r²SCAN+rVV10", "program": "dft", "known_error": "In our tests on 74 crystals, 83 quadrupole couplings of various elements lay typically 10% from the measured ones, and within 25% four times in five, though small ones can be far off."}, "notes": ["The gradients are for atoms at rest. Vzz is the tensor's principal value of largest size. A coupling is the size of eQVzz/h, for the isotope's tabulated quadrupole moment Q (Stone, IAEA, INDC(NDS)-0833, 2021). A site's number counts its element's sites in the structure's order.", "Our tests had no ²H, and no ¹⁴N in a molecule. Where water or a CH₃, NH₃ or NH₄ group turns, a measured coupling is an average, and can be far smaller.", "The remaining notes are on the crystal's structure and ground state.", "In a crystal of molecules, the gap in r²SCAN+rVV10 was typically 35 to 45% narrower than by G₀W₀ in our tests."], "caution": "Some of these results are doubtful; see the notes after them.", "structure": {"cell": {"a": 6.67, "b": 7.234, "c": 8.708, "alpha": 81.45, "beta": 85.28, "gamma": 74.02}, "sites": [["Pd", "2i", 0.2414, 0.0328, 0.0521], ["C", "2i", 0.1409, 0.2304, 0.5582], ["C", "2i", 0.186, 0.28, 0.1328], ["C", "2i", 0.1937, 0.1039, 0.7087], ["C", "2i", 0.3067, 0.9006, 0.2608], ["C", "2i", 0.3089, 0.7588, 0.8152], ["C", "2i", 0.364, 0.5649, 0.7606], ["N", "2i", 0.15, 0.4317, 0.1749], ["N", "2i", 0.1622, 0.1733, 0.8388], ["N", "2i", 0.2789, 0.9111, 0.6983], ["N", "2i", 0.2926, 0.7812, 0.9603], ["N", "2i", 0.3389, 0.826, 0.3876], ["H", "2i", 0.0259, 0.3641, 0.5801], ["H", "2i", 0.0807, 0.1587, 0.4782], ["H", "2i", 0.08, 0.3161, 0.829], ["H", "2i", 0.2828, 0.2637, 0.5038], ["H", "2i", 0.257, 0.5614, 0.6736], ["H", "2i", 0.301, 0.6554, 0.0326], ["H", "2i", 0.3038, 0.8738, 0.5869], ["H", "2i", 0.3604, 0.4517, 0.8574], ["H", "2i", 0.5213, 0.5356, 0.7065]], "relaxed_in": "r²SCAN+rVV10", "starting_structure": "a measured one from the Crystallography Open Database"}, "values": {"sites": {"Pd": {"Vzz_1e21_V_per_m2": null}, "C1": {"Vzz_1e21_V_per_m2": 1.34, "asymmetry": 0.25}, "C2": {"Vzz_1e21_V_per_m2": -5.4, "asymmetry": 0.02}, "C3": {"Vzz_1e21_V_per_m2": 3.21, "asymmetry": 0.82}, "C4": {"Vzz_1e21_V_per_m2": -5.46, "asymmetry": 0.05}, "C5": {"Vzz_1e21_V_per_m2": 3.24, "asymmetry": 0.79}, "C6": {"Vzz_1e21_V_per_m2": 1.33, "asymmetry": 0.14}, "N1": {"Vzz_1e21_V_per_m2": -7.24, "asymmetry": 0.04, "Vzz_axis": "towards a neighbouring C", "isotope": "14N", "quadrupole_coupling_size_MHz": 3.58, "highest_NQR_line_MHz": 2.72}, "N2": {"Vzz_1e21_V_per_m2": 2.54, "asymmetry": 0.84, "Vzz_axis": "at 43° to the line to its nearest atom, an H", "isotope": "14N", "quadrupole_coupling_size_MHz": 1.26, "highest_NQR_line_MHz": 1.21}, "N3": {"Vzz_1e21_V_per_m2": -6.02, "asymmetry": 0.69, "Vzz_axis": "at 85° to the line to its nearest atom, an H", "isotope": "14N", "quadrupole_coupling_size_MHz": 2.97, "highest_NQR_line_MHz": 2.75}, "N4": {"Vzz_1e21_V_per_m2": 2.95, "asymmetry": 0.62, "Vzz_axis": "at 38° to the line to its nearest atom, an H", "isotope": "14N", "quadrupole_coupling_size_MHz": 1.46, "highest_NQR_line_MHz": 1.32}, "N5": {"Vzz_1e21_V_per_m2": -7.01, "asymmetry": 0.04, "Vzz_axis": "towards a neighbouring C", "isotope": "14N", "quadrupole_coupling_size_MHz": 3.47, "highest_NQR_line_MHz": 2.64}, "H1": {"Vzz_1e21_V_per_m2": 2.79, "asymmetry": 0.06, "isotope": "2H", "quadrupole_coupling_size_MHz": 0.193, "highest_NQR_line_MHz": 0.147}, "H2": {"Vzz_1e21_V_per_m2": 2.81, "asymmetry": 0.06, "isotope": "2H", "quadrupole_coupling_size_MHz": 0.194, "highest_NQR_line_MHz": 0.149}, "H3": {"Vzz_1e21_V_per_m2": 3.12, "asymmetry": 0.1, "isotope": "2H", "quadrupole_coupling_size_MHz": 0.216, "highest_NQR_line_MHz": 0.167}, "H4": {"Vzz_1e21_V_per_m2": 2.75, "asymmetry": 0.02, "isotope": "2H", "quadrupole_coupling_size_MHz": 0.19, "highest_NQR_line_MHz": 0.143}, "H5": {"Vzz_1e21_V_per_m2": 2.8, "asymmetry": 0.06, "isotope": "2H", "quadrupole_coupling_size_MHz": 0.193, "highest_NQR_line_MHz": 0.148}, "H6": {"Vzz_1e21_V_per_m2": 3.4, "asymmetry": 0.1, "isotope": "2H", "quadrupole_coupling_size_MHz": 0.235, "highest_NQR_line_MHz": 0.182}, "H7": {"Vzz_1e21_V_per_m2": 2.54, "asymmetry": 0.25, "isotope": "2H", "quadrupole_coupling_size_MHz": 0.175, "highest_NQR_line_MHz": 0.142}, "H8": {"Vzz_1e21_V_per_m2": 2.78, "asymmetry": 0.04, "isotope": "2H", "quadrupole_coupling_size_MHz": 0.192, "highest_NQR_line_MHz": 0.146}, "H9": {"Vzz_1e21_V_per_m2": 2.72, "asymmetry": 0.03, "isotope": "2H", "quadrupole_coupling_size_MHz": 0.188, "highest_NQR_line_MHz": 0.143}}}, "ground_state": {"method": "r²SCAN+rVV10", "program": "dft", "energy_above_hull_meV_per_atom": 143, "magnetic_order": "none"}, "notes_on_the_results": {"notes": ["In 10²¹ V/m², Vzz comes out as −3.49 (asymmetry 0.87) at Pd. That isn't given as a value, since it's what is left of large parts that cancel, on which our codes have disagreed.", "By Löwdin's projections, N1's p orbital along the axis of Vzz holds 1.48 electrons, and the two across it 1.18 each on average; N3's p orbital along the axis of Vzz holds 1.56 electrons, and the two across it 1.25 each on average; N5's p orbital along the axis of Vzz holds 1.47 electrons, and the two across it 1.19 each on average. These counts move charge from anions to cations, so they compare only between sites with like neighbours, and to about 0.03 electron. In our tests such counts followed large changes of a gradient, but not always those of about 10%.", "Where the asymmetry is near 1, Vzz's sign and axis say little.", "The remaining notes are on the crystal's structure and ground state.", "Its volume ends 5% smaller than in the measured structure from which it began. The calculation leaves out thermal and zero-point expansion."]}, "run_times": {"this_property": ["r²SCAN+rVV10 single point with electric field gradients (42 atoms, 100 k-points): 15 s on 16 vCPUs (AMD EPYC).", "r²SCAN+rVV10 single point (42 atoms, 100 k-points): 25 s on 16 vCPUs (AMD EPYC).", "Together these used 11 vCPU-minutes."]}}